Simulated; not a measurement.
{"formula": "BeGeP2", "space_group": "I-42d", "property": "orbital make-up of the electronic states", "method": {"name": "r²SCAN, with Löwdin's projections of the states", "program": "our DFT code", "known_error": "In our tests on 61 crystals, our DFT code and VASP agreed within 0.05 eV on a centre and 1 point on a share nine times in ten, but another choice of orbitals often changes a share by 10 to 60% of itself, and typically moves a centre by 0.1 eV, or by 0.3 for an early metal's d and 0.7 for a metal's p."}, "notes": ["Our DFT code projects the states on free atoms' orbitals, made orthogonal by Löwdin's method, and our own script averages over energy, so counts and shares are approximate.", "A shell's centre is the mean energy of the middle 80% of its filled states, over all its element's atoms, and its marks are the means around their 10% and 90% points. Its count includes its share of the bonds, so a formally empty shell has one too.", "Energies are from the valence-band top, and states are counted down to −17 eV. A shell may have gaps between its marks, so its centre is a mean and needn't be a level. Weight in a distant band can pull a mark far out, and the centre too.", "The shares of the highest filled and the lowest empty state are means over any states that are degenerate with them. Those within 0.3 eV can differ, since a flatter band nearby can outweigh that state.", "The rest of the states lies in shells that aren't named, such as most elements' outer s, or in no orbital, as between the atoms.", "The remaining notes are on the crystal's structure and ground state.", "The gap in r²SCAN is typically 20 to 30% too narrow, by our tests."], "values": {"filled_shells": {"Ge 4s": {"electrons_per_atom": 1.3, "centre_eV": -9.6, "lower_mark_eV": -13.1, "upper_mark_eV": -5.4}, "Ge 4p": {"electrons_per_atom": 2.4, "centre_eV": null, "lower_mark_eV": null, "upper_mark_eV": -1.8}, "P 3p": {"electrons_per_atom": 3.6, "centre_eV": -3.3, "lower_mark_eV": -6.9, "upper_mark_eV": -1.2}}, "shares_within_0.3_eV_of_the_valence_band_top_percent": {"P 3p": 78, "Ge 4p": 8, "the rest": 14}, "shares_within_0.3_eV_of_the_conduction_band_bottom_percent": {"P 3p": 43, "Ge 4s": 25, "Ge 4p": 10, "the rest": 23}, "shares_of_the_highest_filled_state_percent": {"P 3p": 80, "Ge 4p": 7, "the rest": 13}, "shares_of_the_lowest_empty_state_percent": {"P 3p": 48, "Ge 4s": 29, "Ge 4p": 5, "the rest": 17}}, "structure": {"cell": {"a": 5.185, "c": 10.398}, "sites": [["Be", "4a", 0, 0, 0], ["Ge", "4b", 0, 0, 0.5], ["P", "8d", 0.2245, 0.25, 0.125]], "relaxed_in": "r²SCAN", "starting_structure": "a calculated one from the Materials Project"}, "ground_state": {"method": "r²SCAN", "program": "our DFT code", "energy_above_hull_meV_per_atom": 0, "magnetic_order": "none"}, "notes_on_the_results": {"notes": ["Part of Ge 4p lies far down, among the s bands, which pull its lower mark down to −11.1 eV, and can pull its centre too, which comes out at −4.89 eV, so neither is given as a value."]}, "run_times": {"this_property": ["Our DFT code, r²SCAN single point with density of states (8 atoms, 6×6×6 k-mesh, 12×12×12 k-mesh for the density of states): 12 s on 16 vCPUs (AMD EPYC)."]}}